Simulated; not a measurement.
{"formula": "Ca2YZn9", "space_group": "R-3m", "property": "electric field gradients and quadrupole couplings", "method": {"name": "r²SCAN", "program": "dft", "known_error": "In our tests on 74 crystals, 83 quadrupole couplings of various elements lay typically 10% from the measured ones, and within 25% four times in five, though small ones can be far off."}, "caution": "Some of these results are doubtful; see the notes after them.", "values": {"sites": null}, "structure": {"cell": {"a": 5.391, "c": 25.664}, "sites": [["Ca", "6c", 0, 0, 0.1424], ["Y", "3a", 0, 0, 0], ["Zn", "3b", 0, 0, 0.5], ["Zn", "6c", 0, 0, 0.3345], ["Zn", "18h", 0.1646, 0.8354, 0.2522]], "relaxed_in": "r²SCAN", "starting_structure": "a calculated one from the Alexandria database"}, "ground_state": {"method": "r²SCAN", "program": "dft", "energy_above_hull_meV_per_atom": 24, "magnetic_order": "none"}, "notes_on_the_results": {"notes": ["The gradients are for atoms at rest. Vzz is the tensor's principal value of largest size, in 10²¹ V/m², and η its asymmetry. C_Q is the size of eQVzz/h, for ⁶⁷Zn, which has spin 5/2 and Q = +122 mb (Stone, IAEA, INDC(NDS)-0833, 2021). A site's number counts its element's sites in the structure's order. None is given as a value, since a gradient at Zn didn't settle.", "At Zn1, Vzz = +0.68 along c and η = 0, so ⁶⁷Zn has C_Q = 2.00 MHz and its highest NQR line at 0.601 MHz. A coarser mesh of k-points changes it by 12%.", "At Zn2, Vzz = −1.98 along c and η = 0, so ⁶⁷Zn has C_Q = 5.85 MHz and its highest NQR line at 1.75 MHz.", "The gradient at Zn3 didn't settle, since its Vzz of about +1.05 changes by 0.30 on a coarser mesh of k-points.", "Vzz at other sites: Ca −0.23, Y +3.18.", "At another element's site that isn't called unsure, a coarser mesh of k-points may change the gradient by up to a quarter, or by 0.04 × 10²¹ V/m² where it is small."]}, "run_times": {"this_property": ["r²SCAN single point with electric field gradients (12 atoms, 864 k-points): 12 s on 16 vCPUs (AMD EPYC).", "r²SCAN single point with electric field gradients (12 atoms, 500 k-points): 25 s on 4 vCPUs (AMD EPYC).", "Together these used 4.9 vCPU-minutes."]}}